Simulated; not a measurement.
{"material": "amorphous Ta₇₄Hf₂₆ oxide", "nominal_atomic_percent": {"Hf": 7.72, "O": 70.33, "Ta": 21.96}, "how_its_cells_were_made": "The learned potential PET-MAD-S 1.6 cooled 6 melts of about 100 atoms (starting temperature 4300 to 4400 K) at 94 to 97 K/ps, with its pressure corrected to DFT's, to 45% of their starting temperature, and then to 300 K in a few ps. VASP, in r²SCAN+rVV10 without spin, then relaxed each glass's atoms and volume at 0 K. Springs kept the hot anions from pairing. So fast a quench leaves more disorder than a real glass has, and the composition may really crystallise or unmix.", "cell": "Number 4 of 6. One cell's values scatter about the glass's.", "atoms_in_the_cell": {"Hf": 8, "O": 71, "Ta": 22}, "structure": {"method": "A learned potential's quench, last relaxed in r²SCAN+rVV10 by our DFT code.", "cubic_cell_side_angstrom": 10.961, "positions_angstrom": {"Hf": [[5.96, 3.37, 0.67], [4.47, 0.99, 9.03], [5.9, 5.2, 6.02], [4.09, 8.46, 5.15], [0.48, 2.1, 8.03], [2.37, 2.47, 2.88], [8.88, 2.63, 5.13], [7.46, 10.12, 4.72]], "O": [[7.32, 4.04, 2.0], [2.96, 6.5, 1.11], [5.88, 5.16, 10.61], [9.69, 1.61, 10.54], [4.97, 10.01, 2.29], [1.82, 0.33, 7.25], [0.98, 9.33, 10.75], [4.65, 4.46, 1.8], [7.44, 9.63, 1.3], [0.62, 1.86, 1.78], [8.28, 9.34, 6.61], [2.03, 1.55, 9.48], [2.33, 3.56, 1.08], [8.93, 9.13, 3.81], [0.51, 6.5, 10.38], [7.32, 1.52, 0.46], [10.79, 0.14, 8.61], [2.07, 1.48, 4.81], [2.71, 0.6, 2.04], [9.42, 5.3, 3.47], [2.51, 5.49, 3.65], [8.48, 6.07, 10.67], [5.79, 9.2, 8.52], [4.24, 1.55, 7.07], [1.29, 8.79, 2.32], [10.79, 9.65, 6.3], [0.84, 3.63, 3.66], [9.9, 4.25, 5.91], [5.59, 5.69, 3.98], [8.2, 0.76, 5.76], [1.7, 3.17, 6.94], [9.98, 3.96, 0.84], [7.53, 3.46, 9.86], [10.69, 1.27, 6.12], [0.56, 3.68, 9.56], [0.35, 10.54, 3.91], [8.51, 8.61, 9.94], [8.3, 10.74, 8.62], [7.39, 6.85, 2.24], [10.03, 7.08, 7.18], [2.21, 8.85, 5.96], [7.26, 3.78, 4.81], [1.13, 8.59, 8.3], [4.11, 4.33, 6.53], [9.38, 4.93, 8.65], [7.38, 4.45, 7.33], [9.66, 0.07, 1.74], [3.8, 3.05, 4.19], [5.11, 1.83, 1.75], [6.07, 7.86, 10.88], [5.5, 5.6, 8.17], [4.3, 2.63, 10.2], [3.0, 4.82, 9.3], [7.72, 6.24, 5.43], [0.45, 6.85, 4.85], [4.51, 6.88, 6.3], [9.25, 2.08, 7.93], [5.77, 9.39, 5.28], [3.69, 7.52, 9.16], [9.85, 8.16, 1.33], [7.03, 0.46, 3.32], [0.57, 6.25, 1.95], [3.93, 7.86, 3.3], [9.23, 2.32, 3.28], [7.62, 6.91, 8.1], [3.25, 8.85, 0.63], [5.25, 10.69, 10.71], [3.1, 10.19, 4.32], [1.93, 6.3, 7.13], [3.37, 10.18, 9.13], [6.35, 1.35, 8.79]], "Ta": [[0.76, 7.66, 6.59], [7.99, 7.98, 0.76], [8.92, 5.58, 6.77], [1.45, 7.58, 0.77], [7.52, 5.29, 3.32], [7.57, 8.8, 8.35], [6.24, 0.34, 1.62], [10.22, 5.11, 10.34], [3.97, 5.92, 2.69], [0.39, 5.43, 3.58], [1.45, 10.73, 5.47], [3.26, 2.69, 5.98], [10.29, 9.59, 2.62], [4.68, 8.89, 10.24], [1.44, 10.15, 9.14], [7.14, 5.28, 9.29], [9.52, 10.91, 7.06], [2.44, 3.3, 10.26], [9.87, 2.06, 1.48], [3.64, 6.06, 8.03], [8.11, 1.63, 9.46], [3.13, 9.85, 2.42]]}}, "density": {"method": "The volume that VASP's r²SCAN+rVV10 gave after the learned potential's quench.", "known_error": "It was 4% from the measured density (root mean square) in 45 oxide glasses and dense films.", "g_per_cm3": 8.25}, "thermal_conductivity": {"method": "Calculated by the harmonic theory of Allen and Feldman, in r²SCAN+rVV10 without spin, by our plane-wave PAW DFT code. That relaxed the cell's atoms again at its volume, to 0.003 eV/Å, and found its force constants by perturbation theory, at 500 eV and Γ. They were interpolated to 4×4×4 wavevectors, with the long-ranged forces of the Born charges. A mode's diffusivity sums its couplings to the others by the heat flux, and we gave that sum's delta function a Gaussian's standard deviation of 1.1 meV, which is four spacings of the lower half of the modes. The modes have Bose–Einstein statistics, and the structure is frozen at every temperature. Anharmonicity, the long free paths of sound waves, any electrons' heat and a film's interfaces are left out.", "known_error": "It usually reads low, and it failed its check on films. For about 55 bulk oxide glasses at room temperature, it gave a median 0.8 of the measured value, and 0.65 to 1.1 for eight in ten. About a quarter of those were measured as diffusivities, which we multiplied by our own heat capacities. For 19 oxide and nitride films the median was 0.8 too, but that range was 0.5 to 1.6, and it predicted the changes between one laboratory's films no better than assuming none. In–Zn and In–Ga–Zn oxides read 0.45 to 0.75, and no oxide of Hf or Zr could be checked. Other temperatures are nearly unchecked, and the cold values can be much lower still, as Si₃N₄'s was at 100 K.", "at_300_k_w_per_m_k": 0.757, "along_x_y_and_z_at_300_k_w_per_m_k": [0.8, 0.763, 0.707], "by_temperature_w_per_m_k": {"100 K": 0.386, "150 K": 0.523, "200 K": 0.625, "250 K": 0.7, "300 K": 0.757, "400 K": 0.831, "500 K": 0.875, "600 K": 0.902}}, "dielectric_response": {"method": "Perturbation theory in r²SCAN+rVV10 by our DFT code, on a shifted 2×2×2 mesh, with the ions' part from the harmonic modes at Γ. One soft mode can dominate that part in a cell.", "known_error": "These weren't themselves checked against measurements. In 356 oxide cells both constants were a median 2% above those of a method in VASP, whose static constant erred by about 25% against measured oxides. That one was 1.6 to 1.8 times too high for five of nine films with much La or Zr, and only 0.4 to 0.6 of the four highest measured constants, those of Nb₂O₅, SrTa₂O₆, LaLuO₃ and a bismuth borate.", "electronic_dielectric_constant": 4.48, "static_dielectric_constant": 21.4, "mean_born_charges_e": {"Hf": 5.32, "O": -2.54, "Ta": 6.27}}, "run_times": ["r²SCAN+rVV10 relaxation, perturbation theory with a field and Allen–Feldman sums in our DFT code (101 atoms): 621 s on 16 vCPUs (AMD EPYC)."]}